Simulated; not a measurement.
{"formula": "BiTeI", "space_group": "P3m1", "property": "relaxed structure and ground state", "method": {"name": "MS2", "program": "VASP 6.6.1", "in_general": "The crystal is relaxed with density functional theory in VASP, a plane-wave PAW code, using MS2, a meta-GGA functional, with spin. DFT starts from a learned potential's guess (PET-MAD or PET-OMat) where that lies near the starting structure, and from the starting structure too where the guess goes far. A few collinear magnetic orders are tried wherever a moment survives, and the relaxation keeps the starting symmetry unless such an order lowers it. All this is at 0 K, for perfectly ordered crystals, without zero-point energy, spin–orbit coupling, a Hubbard U or long-range dispersion forces. VASP gives the energies, forces and stresses, and our own optimiser moves the atoms and the cell, with the stress corrected for the finite cutoff. In our tests, runs on one structure settled in states up to 0.17 eV per atom apart, and volumes were up to 8% too small.", "caveats": ["Spin–orbit coupling, which is left out, may narrow or close this gap. In our tests on 266 insulators with bismuth, pooled over methods from PBE and r²SCAN to hybrids and G₀W₀, it took 0.45 eV off the gap in the median, and up to 1.7.", "It is sometimes given in P3, a subgroup of this structure's P3m1."]}, "structure": {"cell": {"a": 4.349, "c": 7.242}, "sites": [["Bi", "1a", 0, 0, 0], ["Te", "1b", "1/3", "2/3", 0.2338], ["I", "1c", "2/3", "1/3", 0.7127]], "relaxed_in": "MS2", "starting_structure": "a calculated one from the Materials Project", "before_relaxation": {"space_group": "P3m1", "cell": {"a": 4.396, "c": 7.223}, "sites": [["Bi", "1a", 0, 0, 0], ["Te", "1b", "1/3", "2/3", 0.2345], ["I", "1c", "2/3", "1/3", 0.7102]]}}, "values": {"volume_Å3_per_atom": 39.54, "density_g_per_cm3": 6.49, "formation_energy_eV_per_atom": -0.33, "band_gap_eV": 1.44, "least_direct_gap_eV": 1.55, "magnetic_order": "none"}, "notes_on_the_results": {"notes": ["Relaxed BiTeI: space group P3m1, 3 atoms in the primitive cell, 39.54 Å³ per atom, 6.49 g/cm³", "Neighbours: Bi has 3 Te at 3.03 Å and 3 I at 3.26 Å [BiTe₃I₃ octahedron, angles 84 to 92°]. Te has 3 Bi at 3.03 Å. I has 3 Bi at 3.26 Å.", "The strongest bonds, judged by their lengths, form layers, and the shortest contact between those is Te–I at 4.28 Å.", "Formation energy: −0.330 eV per atom, from rhombohedral Bi (space group R-3m), trigonal Te (space group P3_121) and solid I₂ (space group Cmce).", "Magnetism: no moments survive from a start with parallel spins.", "Band gap (MS2): 1.44 eV, indirect, from a point near k = (0.05, 0.05, 0.5) to A. At their nearest, the two edges' k-points lie 0.15 Å⁻¹ apart. The least direct gap is 1.55 eV, at A. Spin–orbit coupling, which is left out, may narrow or close this gap. In our tests on 266 insulators with bismuth, pooled over methods from PBE and r²SCAN to hybrids and G₀W₀, it took 0.45 eV off the gap in the median, and up to 1.7. Here k is in the reciprocal axes of the conventional cell."]}, "run_times": {"this_calculation": ["VASP, MS2 single point (3 atoms, 75 k-points, spin-polarised, light settings): 38 s on 4 vCPUs (Intel Xeon).", "The learned potential PET-OMat, finite-difference Hessian to precondition DFT's relaxation, 2 runs (3 atoms): 8 to 15 s each on 4 vCPUs.", "VASP, MS2 relaxation, 2 runs (3 atoms): 79 s (75 k-points, 4 steps) and 2.3 min (240 k-points, 3 steps) on 4 vCPUs.", "VASP, MS2 single point with band energies (3 atoms, 108 k-points, bands at 99 k-points): 3.0 min on 4 vCPUs (AMD EPYC).", "Together these used 30 vCPU-minutes."]}}